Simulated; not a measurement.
{"formula": "ZrIr5P", "space_group": "P4/mmm", "property": "electric field gradients and quadrupole couplings", "method": {"name": "r²SCAN", "program": "dft", "known_error": "These runs use's own PAW data, which differ from the ground state's."}, "notes": ["The gradients are for atoms at rest. Vzz is the tensor's principal value of largest size. A coupling is the size of eQVzz/h, for the isotope's tabulated quadrupole moment Q (Stone, IAEA, INDC(NDS)-0833, 2021). A site's number counts its element's sites in the structure's order.", "Spin–orbit coupling is left out, which can move the gradients at and beside Ir. In our tests it moved some heavy elements' by next to nothing, and Bi's in Bi₂Se₃ by over half."], "caution": "Some of these results are doubtful; see the notes after them.", "values": {"sites": {"Zr": {"Vzz_1e21_V_per_m2": -1.86, "asymmetry": 0.0, "isotope": "91Zr", "quadrupole_coupling_size_MHz": 7.9, "highest_NQR_line_MHz": 2.37}, "Ir1": {"Vzz_1e21_V_per_m2": -18.2, "asymmetry": 0.0, "Vzz_axis": "along c", "isotope": "191Ir", "quadrupole_coupling_size_MHz": 358, "highest_NQR_line_MHz": 179}, "Ir2": {"Vzz_1e21_V_per_m2": 4.39, "asymmetry": 0.1, "Vzz_axis": "at right angles to c", "isotope": "191Ir", "quadrupole_coupling_size_MHz": 86.6, "highest_NQR_line_MHz": 43.4}, "P": {"Vzz_1e21_V_per_m2": 1.95, "asymmetry": 0.0}}}, "structure": {"cell": {"a": 3.955, "c": 6.723}, "sites": [["Zr", "1a", 0, 0, 0], ["Ir", "1c", 0.5, 0.5, 0], ["Ir", "4i", 0, 0.5, 0.2948], ["P", "1d", 0.5, 0.5, 0.5]], "relaxed_in": "r²SCAN", "starting_structure": "a calculated one from the Alexandria database"}, "ground_state": {"method": "r²SCAN", "program": "dft", "energy_above_hull_meV_per_atom": 1, "magnetic_order": "none"}, "notes_on_the_results": {"notes": ["By Löwdin's projections in the DFT code, Ir1's d orbitals hold 7.93 electrons, and dxy + dx²−y² − (dxz + dyz)/2 − dz² is −0.06, with z along the axis of Vzz; Ir2's d orbitals hold 8.00 electrons, and dxy + dx²−y² − (dxz + dyz)/2 − dz² is −0.16, with z along the axis of Vzz. These counts move charge from anions to cations, so they compare only between sites with like neighbours, and to about 0.03 electron. A positive imbalance makes Vzz more positive, but uneven p orbitals, which aren't counted, often outweigh it.", "The gradient at Ir1 and Ir2 is less sure than the known error says.", "At Zr and P, a coarser mesh of k-points may change the gradient by up to a quarter, or by 0.04 × 10²¹ V/m² where it is small."]}, "run_times": {"this_property": ["r²SCAN single point with electric field gradients (7 atoms, 3,600 k-points): 74 s on 4 vCPUs (Intel Xeon).", "r²SCAN single point with electric field gradients on a coarser k-mesh as a check (7 atoms, 1,728 k-points): 24 s on 4 vCPUs (Intel Xeon).", "r²SCAN single point (7 atoms, 810 k-points): 16 s on 4 vCPUs (AMD EPYC).", "Together these used 7.6 vCPU-minutes."]}}